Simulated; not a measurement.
{"formula": "Sr3Zn4Ge4", "space_group": "Immm", "property": "relaxed structure and formation energy", "method": {"name": "r²SCAN", "program": "dft", "known_error": "On alloys and other crystals with few anions or none in our tests, it missed measured formation enthalpies by 0.05 eV per atom and volumes by 1.5% on average. Its competing phases and elements may have used any of our builds. Put on one zero, their energies agreed within 0.13 meV per atom in nine of ten, but about one magnetic run in fifty ended in another state."}, "notes": ["A learned potential took the relaxation's first steps, and DFT finished it. No distortion of lower symmetry was looked for, except any that an order of spins or orbitals brings, so the crystal may be unstable against one.", "The hull is built from a list of measured and predicted phases of these elements, in the same method. Most of those were relaxed by a learned potential and then loosely by DFT, which in a few left the potential's cell as it was.", "The states at the Fermi level are averaged over about 0.1 eV.", "A label such as Sr1 counts that element's sites, in the structure's order.", "The formation energy is relative to fcc Sr (ferromagnetic in r²SCAN, unlike the real metal; the moments lower that metal by about 8 meV per Sr atom), hcp Zn and diamond Ge."], "caution": "Some of these results are doubtful; see the notes after them.", "structure": {"cell": {"a": 4.68, "b": 6.855, "c": 14.71}, "sites": [["Sr", "2a", 0, 0, 0], ["Sr", "4j", 0.5, 0, 0.3715], ["Zn", "8l", 0, 0.3105, 0.336], ["Ge", "4h", 0, 0.1838, 0.5], ["Ge", "4i", 0, 0, 0.22]], "relaxed_in": "r²SCAN", "before_relaxation": {"source": "a calculated one from the Alexandria database", "space_group": "Immm", "cell": {"a": 4.721, "b": 6.922, "c": 14.86}, "sites": [["Sr", "2a", 0, 0, 0], ["Sr", "4j", 0.5, 0, 0.3721], ["Zn", "8l", 0, 0.3106, 0.3352], ["Ge", "4h", 0, 0.1845, 0.5], ["Ge", "4i", 0, 0, 0.2193]]}}, "values": {"formation_energy_eV_per_atom": -0.471, "energy_above_hull_meV_per_atom": 64, "cohesive_energy_eV_per_atom": 2.91, "band_gap_eV": 0.0, "states_at_fermi_level_per_eV_per_atom": 0.19, "unenhanced_sommerfeld_coefficient_mJ_per_K2_per_mol_of_atoms": 0.44, "density_g_per_cm3": 5.73, "volume_Å3_per_atom": 21.45, "magnetic_order": "none", "dimensions_of_bonding": 3, "is_polar": false, "nearest_neighbours_Å": {"Ge–Ge": 2.52, "Zn–Ge": 2.56, "Sr–Ge": 3.19, "Sr–Zn": 3.21}, "neighbours": {"Sr1": "6 Ge (4 at 3.19 and 2 at 3.24 Å), 8 Zn at 3.60 Å and 4 Sr at 3.91 Å", "Sr2": "6 Zn (4 at 3.21 and 2 at 3.32 Å), 8 Ge (2 at 3.23, 4 at 3.26 and 2 at 3.68 Å) and 3 Sr (1 at 3.78 and 2 at 3.91 Å)", "Zn": "4 Ge (1 at 2.56, 1 at 2.73 and 2 at 2.80 Å), 1 Zn at 2.60 Å and 5 Sr (2 at 3.21, 1 at 3.32 and 2 at 3.60 Å) [2 more Zn at 3.54 Å]", "Ge1": "1 Ge at 2.52 Å, 2 Zn at 2.56 Å and 6 Sr (2 at 3.19 and 4 at 3.26 Å)", "Ge2": "6 Zn (2 at 2.73 and 4 at 2.80 Å) and 5 Sr (2 at 3.23, 1 at 3.24 and 2 at 3.68 Å)"}, "lowest_mixture_of_other_formulas": [{"formula": "SrZnGe", "space_group": "P6_3/mmc", "share_of_atoms": 0.545, "formation_energy_eV_per_atom": -0.63, "structure_is_by_analogy": true}, {"formula": "SrZn2Ge2", "space_group": "I4/mmm", "share_of_atoms": 0.455, "formation_energy_eV_per_atom": -0.42, "structure_is_from": "the Materials Project"}], "energy_above_that_mixture_meV_per_atom": 64}, "notes_on_the_results": {"notes": ["Another structure of this formula, one from Alexandria in space group Immm too but with its atoms arranged differently, lies 59 meV per atom below the crystal. That structure has a formation energy of −0.530 eV per atom and 22.3 Å³ per atom, and is listed with 11 atoms in its primitive cell. On its own mesh of k-points, that structure's gap is zero in r²SCAN.", "No lower state came from starting with parallel spins.", "It has no gap, as the valence and conduction bands overlap, by at least 0.59 eV."]}, "run_times": {"relaxation_and_ground_state": ["The learned potential PET-MAD, first guess at the structure, which DFT may not use (11 atoms): 10 s on 4 vCPUs (AMD EPYC).", "r²SCAN single point, 4 runs (11 atoms): from 8 s (135 k-points, light settings) to 13 s (135 k-points, spin-polarised, light settings) on 4 vCPUs (AMD EPYC), summing to 44 s.", "r²SCAN single point (11 atoms, 432 k-points): 8 s on 16 vCPUs (AMD EPYC).", "r²SCAN relaxation, 2 runs (11 atoms, 5 steps): 6 s (96 k-points) and 8 s (160 k-points) on 16 vCPUs (AMD EPYC).", "r²SCAN single point with band energies, 2 runs (11 atoms, 192 k-points): 15 s (bands at 175 k-points) and 15 s (bands at 590 k-points) on 16 vCPUs (AMD EPYC).", "r²SCAN single point with band energies, 2 runs (11 atoms, 192 k-points): 14 s (bands at 32 k-points) and 14 s (bands at 33 k-points) on 4 vCPUs (AMD EPYC).", "Together these used 19 vCPU-minutes."]}}